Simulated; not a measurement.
{"formula": "Ba2V2Te2O11", "space_group": "P2_1/m", "property": "surface energy and band edges", "of": {"face": "(1 0 0)", "termination": "O (out of VO), with O at 0.74 Å, V (out of VO) at 1.70 Å and O at 2.07 Å beneath it as cut"}, "method": {"name": "r²SCAN on a slab, with HSE06 for the band edges that are marked so", "program": "dft", "known_error": "In our tests on ten faces, ionisation energies were on average 0.4 eV off in HSE06 and 0.8 in r²SCAN, and up to 1.1 and 1.7 too low (MgO), and seven faces' affinities 0.3 and 0.4 eV off on average, and up to 0.9 and 1.2; the surface energy is untested."}, "notes": ["The band edges are the crystal's own, and leave out the face's states in the gap.", "The cut isn't flat, but goes round some atoms.", "The cut breaks 5.4 Ba–O (2.72 Å) bonds per nm², for the two new faces together.", "The slab is bare and stoichiometric. A learned potential (PET-OMat) chose its cut and starting positions, from which r²SCAN relaxed it, with its middle held. A reconstruction may have been missed.", "The values leave out spin–orbit coupling.", "The remaining notes are on the crystal's structure and ground state.", "In our tests on thirteen oxides of pentavalent V, the gap in r²SCAN was from 13% narrower than the measured one to 30% wider, and more often wider."], "structure": {"cell": {"a": 7.525, "b": 7.684, "c": 9.629, "beta": 93.81}, "sites": [["Ba", "2e", 0.1313, 0.25, 0.3556], ["Ba", "2e", 0.8662, 0.25, 0.9275], ["V", "2e", 0.3887, 0.25, 0.0754], ["V", "2e", 0.6854, 0.25, 0.5131], ["Te", "4f", 0.289, 0.0359, 0.7382], ["O", "2e", 0.1959, 0.25, 0.6464], ["O", "2e", 0.3385, 0.25, 0.8896], ["O", "2e", 0.4846, 0.25, 0.4346], ["O", "2e", 0.6145, 0.25, 0.1175], ["O", "2e", 0.6787, 0.25, 0.6832], ["O", "4f", 0.082, 0.5195, 0.8195], ["O", "4f", 0.1949, 0.5676, 0.5507], ["O", "4f", 0.2957, 0.0751, 0.1422]], "relaxed_in": "r²SCAN", "starting_structure": "a measured one from the Crystallography Open Database", "slab": {"atoms": 102, "thickness_A": 22.5, "surface_cell": {"a": 7.68, "b": 9.63, "gamma": 90.0}}}, "values": {"surface_energy_J_per_m2": 0.54, "ionisation_energy_eV": 8.22, "electron_affinity_eV": 4.67, "ionisation_energy_hse06_eV": 8.77, "electron_affinity_hse06_eV": 4.19, "gap_at_face_eV": 2.74, "filled_surface_states_above_valence_top_eV": 0.81, "tensile_surface_stress_averaged_over_directions_N_per_m": -0.1, "outer_atoms_move_out_from_slab_middle_A": {"O": -0.21}}, "ground_state": {"method": "r²SCAN", "program": "dft", "energy_above_hull_meV_per_atom": 2, "magnetic_order": "none"}, "notes_on_the_results": {"notes": ["Another cut of this face gives 0.53 J/m²."]}, "run_times": {"this_property": ["The learned potential PET-OMat, first guess at the structure, which DFT may not use (34 atoms): 15 s on 4 vCPUs (AMD EPYC).", "The learned potential PET-OMat, screening and relaxations of candidate slabs, 5 runs: from 3.3 min (at most 128 atoms, 1 face) to 24 min (at most 128 atoms, 13 faces) on 16 vCPUs (AMD EPYC), summing to 41 min.", "r²SCAN relaxation in a fixed cell (68 atoms, 9 k-points, cell with vacuum, 10 steps): 6 s on one H100 GPU.", "r²SCAN relaxation in a fixed cell, 5 runs (cell with vacuum): from 31 s (68 atoms, 6 k-points, 9 steps) to 90 s (102 atoms, 9 k-points, 8 steps) on 16 vCPUs (AMD EPYC), summing to 5.6 min.", "r²SCAN relaxation in a fixed cell (68 atoms, 6 k-points, cell with vacuum, 10 steps): 6.1 min on 4 vCPUs (Intel Xeon Platinum 8259CL).", "r²SCAN single point, 6 runs: from 26 s (34 atoms, 3×3×3 k-mesh) to 3.0 min (68 atoms, 9 k-points, cell with vacuum) on 4 vCPUs, summing to 8.8 min.", "r²SCAN single point, 7 runs (cell with vacuum): from 18 s (68 atoms, 4 k-points) to 45 s (102 atoms, 9 k-points) on 16 vCPUs (AMD EPYC), summing to 3.7 min.", "r²SCAN single point with band energies, 3 runs (102 atoms, 9 k-points, cell with vacuum): from 99 s to 1.8 min (both of those: bands at 14 k-points) on 16 vCPUs (AMD EPYC), summing to 5.1 min.", "r²SCAN single point with band energies, 2 runs (34 atoms, bands at 1 k-point): 14 s (12 k-points) and 17 s (18 k-points) on 4 vCPUs (AMD EPYC).", "HSE06 single point with band energies (34 atoms, 12 k-points, bands at 2 k-points): 38 s on 16 vCPUs (AMD EPYC).", "HSE06 single point, 3 runs (68 atoms, 4 k-points, cell with vacuum): 1.8 to 2.7 min each on 16 vCPUs (AMD EPYC), summing to 6.6 min.", "Together these used 18 vCPU-hours and 6 s of an H100.", "These runs were for 4 cuts of its faces together."]}}